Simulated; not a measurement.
{"formula": "KErO2", "space_group": "R-3m", "property": "point defect", "of": {"defect": "Ba on K's site"}, "method": {"name": "HSE06 supercell at one k-point, with the atoms held where r²SCAN left them after a search in PBEsol, and corrected for its size", "program": "VASP 6.6.1, with our DFT code for the band gap and the permittivities, and pydefect 0.10.1 for the correction"}, "notes": ["Charges from +1 to −3 were calculated, in a supercell of 64 atoms whose images lie 10.0 Å apart. There, at one mean-value k-point, away from Γ, VASP relaxed 17 defect structures with PBEsol, and then, with r²SCAN, the best at each charge that the defect held. A relaxation stops, often at its first step in the second functional, once it is predicted to gain under 4 meV more in the first or 8 meV in the second, and that gain is counted. One that runs out of steps may have up to 50 meV left. The size correction (after Kumagai and Oba) uses a static permittivity of 8.4 to 15.4 by axis.", "Each charge's spin was chosen at a k-point that splits degenerate levels, and in PBEsol unless another came close there, so a higher one may be the true one. Only the nearest neighbours are listed, so longer bonds may be left out.", "The remaining notes are on the crystal's structure and ground state.", "Er is calculated as trivalent, with its 4f electrons held in the core, so their moment and levels are left out. Its PAW file is pslibrary's, regenerated with an added f projector that was set by agreement with VASP.", "The gap in r²SCAN is usually too narrow, but the 4f levels that are left out, above all Pr's and Tb's, can really lie inside a wide gap, and make the real one narrower still."], "caution": "Some of these results are doubtful; see the notes after them.", "structure": {"cell": {"a": 3.409, "c": 18.545}, "sites": [["K", "3a", 0, 0, 0], ["Er", "3b", 0, 0, 0.5], ["O", "6c", 0, 0, 0.2282]], "relaxed_in": "r²SCAN", "starting_structure": "a calculated one from the Materials Project"}, "values": {"host_band_gap_eV": 5.64, "stable_charges": null, "transition_levels": [{"charges": "+1/0", "above_valence_band_eV": null, "below_conduction_band_eV": null}, {"charges": "0/-1", "above_valence_band_eV": null, "below_conduction_band_eV": null}]}, "ground_state": {"method": "r²SCAN", "program": "our DFT code", "energy_above_hull_meV_per_atom": 0, "magnetic_order_without_4f_moments": "none"}, "notes_on_the_results": {"notes": ["VASP then ran HSE06 on four of the defect's structures and on the perfect cell, with the atoms held. Those are the states that were stable in r²SCAN or might become so, and the hybrid hasn't tested any other charge. The valence-band top is the perfect cell's highest level, moved by r²SCAN's step from its k-point to the true top, and the gap of 5.6 eV is HSE06's by our DFT code. The 4f electrons of Er are held in the core, so any band edge, level or trapping that they would bring is left out.", "As the Fermi level rises through the gap, the defect's charge seems to go from +1 to 0, then −1. (+1/0) isn't settled: at a charge of 0, the study in r²SCAN, with self-interaction taken out, traps its electron, and the hybrid binds it less than that study does, and by under 0.6 eV if at all, on a structure from that study. Whatever that state's energy, the charges +1 and −1 cross 5.31 eV above the valence-band top and 0.33 eV below the conduction-band bottom, so the donor level is at least that deep. (0/−1) isn't settled: at a charge of 0, the study in r²SCAN, with self-interaction taken out, traps its electron, and the hybrid binds it less than that study does, and by under 0.6 eV if at all, on a structure from that study. The charge of −1 may not be stable at all, since the state at a charge of 0 may lie lower.", "Counting from the valence-band top, the study from r²SCAN's energies, in the same gap, has (+1/0) at 4.71 eV. That study's energy at a charge of 0 isn't plain r²SCAN's, whose self-interaction tends to spread a carrier. The trapped electron's energy is taken from its orbital, as calculated in the same structure without that carrier. Not all of that study's levels are settled.", "At a charge of +1, it has 6 O at 2.73 Å, where K had 6 O at 2.77 Å. At a charge of −1, with two unpaired electrons, it has 6 O at 2.80 Å, where K had 6 O at 2.77 Å.", "With self-interaction taken out, the study in r²SCAN traps an electron 0.93 eV from the conduction-band bottom, at a charge of 0. Methods can differ by half an eV or more on such a carrier, even on one structure.", "These further numbers aren't settled. A state at a charge of 0 isn't counted, since a carrier is bound less than in r²SCAN with its self-interaction taken out. If it is counted, then by HSE06's own states, at +1, 0 and −1, (+1/0) lies 0.54 eV below the conduction-band bottom, and (0/−1) lies 0.12 eV below the conduction-band bottom.", "No starting structure put a second electron into the first one's distortion, so a state with two may lie lower than any here, which would deepen its level or add one.", "HSE06 often makes so wide a gap too narrow, by a few tenths of an eV or, in the widest, by over 2 eV, so levels may lie further from one edge or both than is given, and one just inside the true gap may be missed.", "The remaining notes are on the crystal's structure and ground state.", "Learned potentials relaxed some other structures of this formula and put them higher, and DFT didn't calculate them, so one may still be lower."], "on_the_method": {"known_error": "Twenty donors' levels were 0.13 eV from measured ones on average, but the eight deeper than 0.1 eV were 0.3 off and the worst 1.2."}}, "run_times": {"this_property": ["Our DFT code, r²SCAN single point (4 atoms, 196 k-points): 5 s on 4 vCPUs (AMD EPYC).", "Our DFT code, HSE06 single point with band energies (4 atoms, 100 k-points, bands at 1 k-point): 14 s on 16 vCPUs (AMD EPYC).", "Our DFT code, r²SCAN single point with band energies (4 atoms, 432 k-points, bands at 4 k-points): 6 s on 4 vCPUs (AMD EPYC).", "Our DFT code, r²SCAN DFPT Γ-point phonons, permittivity and Born charges with their ground state (4 atoms, 196 k-points, 256-point k-mesh for the field's response in a reduced basis, 480-point k-mesh for the sum of the electric susceptibility): 1.8 min on 4 vCPUs (AMD EPYC).", "pydefect, finite-size charge corrections, 26 runs: 2 to 4 s each on 4 vCPUs (AMD EPYC), summing to 60 s.", "Its runs, timed or not, include those on the perfect crystal, and the semilocal search for the defect's structures."]}}